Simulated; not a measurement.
{"formula": "VF3", "space_group": "C2/c", "property": "Bader charges", "method": {"name": "r²SCAN+U (U = 1 eV on V), with Bader's analysis of the density", "program": "our DFT code", "known_error": "In our tests on over 100 crystals, our DFT code's and VASP's mean charges of an element differed by 0.01 e in the median, and by about 0.3 e at most, in perchlorates, where our DFT code's match a calculation with all the electrons."}, "notes": ["A Bader charge is not an oxidation state: in a salt it's usually smaller, and in an alloy it also counts how the atoms share the space.", "Our own script averages the atoms' charges, and gives any maximum of the density on a bond between two like atoms of a non-metal or metalloid to those atoms.", "The remaining notes are on the crystal's structure and ground state.", "The crystal's structure is within 0.1 Å of space group R-3c.", "In our tests on five chlorides and bromides, the gap in r²SCAN with a U was up to 1.5 eV too narrow. We have tested no fluoride, whose gap may be several eV too narrow.", "r²SCAN+U can choose the wrong magnetic order, or give one to a crystal that really has none.", "With a U, an order of the d orbitals can distort a crystal far more than it really does."], "values": {"mean_charges_e": {"V": 2.17, "F": -0.72}, "mean_basin_volumes_Å3": {"V": 7.8, "F": 14.2}}, "structure": {"cell": {"a": 8.773, "b": 5.111, "c": 5.329, "beta": 122.66}, "sites": [["V", "4c", 0.25, 0.25, 0], ["F", "4e", 0, 0.6372, 0.25], ["F", "8f", 0.194, 0.0651, 0.2531]], "relaxed_in": "r²SCAN+U (U = 1 eV on V)", "starting_structure": "a measured one from the Crystallography Open Database"}, "ground_state": {"method": "r²SCAN+U", "program": "our DFT code", "energy_above_hull_meV_per_atom": 0, "magnetic_order": "antiferromagnetic"}, "notes_on_the_results": {"notes": ["The remaining notes are on the crystal's structure and ground state.", "The crystal's relaxation began in space group R-3c with 8 atoms in the primitive cell, and didn't keep that symmetry."]}, "run_times": {"this_property": ["Our DFT code, r²SCAN+U single point with Bader charges (16 atoms, 256 k-points, spin-polarised): 18 s on 16 vCPUs (AMD EPYC)."]}}